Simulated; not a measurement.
{"formula": "GdY3Fe4O12", "space_group": "Pm", "property": "band gap", "method": {"name": "HSE06, without phonons or spin–orbit coupling", "program": "dft", "known_error": "In our tests on 44 magnetic insulators of 3d metals, HSE06 missed the measured gap, mostly an edge of absorption, by 0.7 eV on average, and was usually too wide."}, "notes": ["Excitations within a partly filled d shell can absorb light far below this gap.", "HSE06 with spin–orbit coupling isn't set up here for magnets.", "Coordinates of k are in the reciprocal axes of the conventional cell.", "The remaining notes are on the crystal's structure and ground state.", "r²SCAN+U can choose the wrong magnetic order, or give one to a crystal that really has none."], "caution": "The crystal's structure or ground state is in some doubt; see the notes after the results.", "structure": {"cell": {"a": 5.3, "b": 7.642, "c": 5.607, "beta": 89.97}, "sites": [["Gd", "1a", 0.0004, 0, 0.0009], ["Y", "1a", 0.4636, 0, 0.4986], ["Y", "1b", 0.5011, 0.5, 0.6341], ["Y", "1b", 0.964, 0.5, 0.1358], ["Fe", "2c", 0.4824, 0.2512, 0.0666], ["Fe", "2c", 0.9831, 0.2509, 0.5672], ["O", "1a", 0.5875, 0, 0.1066], ["O", "1a", 0.8705, 0, 0.6022], ["O", "1b", 0.0953, 0.5, 0.5263], ["O", "1b", 0.3695, 0.5, 0.0246], ["O", "2c", 0.1784, 0.1951, 0.2652], ["O", "2c", 0.2912, 0.1937, 0.761], ["O", "2c", 0.6777, 0.3087, 0.3694], ["O", "2c", 0.7895, 0.3083, 0.8706]], "relaxed_in": "r²SCAN+U (U = 2.5 eV on Fe)", "starting_structure": "a calculated one from the Materials Project"}, "values": {"band_gap_eV": 3.65, "gap_type": "direct", "valence_top_at": "zone-boundary point k = (0.5, 0.5, 0)", "conduction_bottom_at": "zone-boundary point k = (0.5, 0.5, 0)", "least_direct_gap_eV": 3.65, "band_gap_with_spin_orbit_eV": null, "sizes_of_the_largest_moments_within_atomic_spheres_μB": {"Gd": 6.86, "Fe": 3.99}}, "ground_state": {"method": "r²SCAN+U", "program": "dft", "energy_above_hull_meV_per_atom": 1, "band_gap_eV": 2.68, "magnetic_order": "ferrimagnetic", "kind_of_order_is_decided_in_this_method": false}, "notes_on_the_results": {"notes": ["Both edges belong to the majority spin.", "The remaining notes are on the crystal's structure and ground state.", "The magnetic order is undecided, since most of the net moment is that of Gd spins, alone or in chains or layers, on which the other spins' couplings largely cancel, and no order was obtained that differs only in that these alternate."]}, "run_times": {"this_property": ["HSE06 single point (20 atoms, 32 k-points, spin-polarised): 45 s on 16 vCPUs (AMD EPYC)."]}}